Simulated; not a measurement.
{"formula": "GeO2", "space_group": "C2/c", "property": "electric field gradients and quadrupole couplings", "method": {"name": "r²SCAN", "program": "dft", "known_error": "In our tests on 74 crystals, 83 quadrupole couplings of various elements lay typically 10% from the measured ones, and within 25% four times in five, though small ones can be far off."}, "notes": ["The gradients are for atoms at rest. Vzz is the tensor's principal value of largest size. A coupling is the size of eQVzz/h, for the isotope's tabulated quadrupole moment Q (Stone, IAEA, INDC(NDS)-0833, 2021). A site's number counts its element's sites in the structure's order.", "The remaining notes are on the crystal's structure and ground state.", "The gap in r²SCAN is typically 20 to 30% too narrow, by our tests."], "structure": {"cell": {"a": 11.933, "b": 8.249, "c": 5.044, "beta": 112.31}, "sites": [["Ge", "8f", 0.1391, 0.1152, 0.8149], ["O", "4c", 0.25, 0.25, 0], ["O", "4e", 0, 0.7911, 0.25], ["O", "8f", 0.1525, 0.0711, 0.4895]], "relaxed_in": "r²SCAN", "starting_structure": "a calculated one from the Alexandria database"}, "values": {"sites": {"Ge": {"Vzz_1e21_V_per_m2": 1.25, "asymmetry": 0.76, "isotope": "73Ge", "quadrupole_coupling_size_MHz": 5.93, "highest_NQR_line_MHz": 0.941}, "O1": {"Vzz_1e21_V_per_m2": 16.0, "asymmetry": 0.05, "Vzz_axis": "towards a neighbouring Ge", "isotope": "17O", "quadrupole_coupling_size_MHz": 9.9, "highest_NQR_line_MHz": 2.97}, "O2": {"Vzz_1e21_V_per_m2": 12.2, "asymmetry": 0.6, "Vzz_axis": "at 26° to its shortest bond (to Ge)", "isotope": "17O", "quadrupole_coupling_size_MHz": 7.57, "highest_NQR_line_MHz": 2.14}, "O3": {"Vzz_1e21_V_per_m2": 12.2, "asymmetry": 0.56, "Vzz_axis": "at 25° to its shortest bond (to Ge)", "isotope": "17O", "quadrupole_coupling_size_MHz": 7.52, "highest_NQR_line_MHz": 2.14}}}, "ground_state": {"method": "r²SCAN", "program": "dft", "energy_above_hull_meV_per_atom": 114, "magnetic_order": "none"}, "notes_on_the_results": {"notes": ["By Löwdin's projections, O1's p orbital along the axis of Vzz holds 1.48 electrons, and the two across it 1.84 each on average; O2's p orbital along the axis of Vzz holds 1.49 electrons, and the two across it 1.79 each on average; O3's p orbital along the axis of Vzz holds 1.49 electrons, and the two across it 1.80 each on average. These counts move charge from anions to cations, so they compare only between sites with like neighbours, and to about 0.03 electron. In our tests such counts followed large changes of a gradient, but not always those of about 10%.", "The remaining notes are on the crystal's structure and ground state.", "The crystal lies 114 meV per atom above another structure of this formula, one from the Materials Project in space group P4_2/mnm."]}, "run_times": {"this_property": ["r²SCAN single point with electric field gradients (12 atoms, 168 k-points): 10 s on 4 vCPUs (AMD EPYC).", "r²SCAN single point (12 atoms, 168 k-points): 12 s on 4 vCPUs (AMD EPYC).", "Together these used 88 vCPU-seconds."]}}